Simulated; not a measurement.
{"subject": "A step of wet etching: the Si–O bond of Si(OSi(OH)₃)₂(OH)–OSi(OH)₃, attacked in water by water, with 3 further water molecules", "context": "The cluster is a free molecule that stands for one site of SiO₂, with no lattice to hold it. The etchant is met in rinses and every aqueous bath. Clusters and etchants are crossed systematically, so this needn't be a workable etch, and one step's rate isn't a film's etch rate.", "cluster_smiles": "O[Si](O)(O)O[Si:1](O)(O[Si](O)(O)O)[O:2][Si](O)(O)O", "etchant_smiles": "[OH2:3]", "numbered_atoms": "1 is the centre, 2 leaves it, and 3 or an atom like it attacks. Protons on N, O, S and halogens are free to move, so the names are of the starting forms.", "total_charge": 0, "method": {"search": "A learned potential (OrbMol-v2), with a correction for the solvent that we fitted to DFT, searched at random for the complexes, intermediates and saddles, with protons passing directly or by way of the other molecules. It kept only paths on which the named etchant breaks the named bond, though a water may bind the centre too, and which leave the cluster's other bonds whole. So an attack by another of the molecules, on another bond or on a capping group may be faster. Most of that search ran on a quicker network that we taught to copy the potential, which then refined the lowest. All structures are closed shells, so no path by way of radicals, or of the solid's own electrons and holes, was searched.", "structures_and_vibrations": "B3LYP-D4 in PySCF, in a C-PCM continuum of water with SMD's radii (but at least 2 Å for metals), then converged the lowest candidates, followed each saddle downhill to both its ends by relaxations in short steps, and gave the vibrations, by differences of its forces. Its basis is def2-SVP on H to F, and def2-TZVP on heavier atoms without the main groups' f functions, with diffuse functions on N, chalcogens and halogens. Every structure, vibration and energy here is from DFT or beyond. ", "energies": "Final energies are single points by PySCF, in the def2-TZVPD basis with density fitting, in SMD's continuum of water at 25 °C, with SMD18's radii for Br and I and at least 2 Å for each metal. Elements past Kr have def2's scalar-relativistic core potentials, and there is no other relativity, no spin–orbit coupling and no counterpoise correction. The second continuum is C-PCM, with 1.2 times the van der Waals radii (1.32 Å for H, and at least 2.4 Å for metals) and no surface tensions. The values in a vacuum are on the same structures. There most ions with two or more negative charges don't bind their last electrons, which only the basis holds in. CCSD(T) is a composite estimate of its basis limit in a vacuum, with ωB97M-V's solvation energy added: Hartree–Fock in quadruple zeta, MP2's correlation extrapolated from triple and quadruple zeta (both by PySCF), and Psi4's DLPNO-CCSD(T) less its local MP2 in triple zeta, with its normal cut-offs, but for a tight one on pairs and looser ones on triples. The bases are jun-cc-pV(n+d)Z for H, B to F and Al to Cl, cc-pwCVnZ for the d block, and aug-cc-pwCVnZ less its highest diffuse shell for the heavier p block, with core potentials from Cu on. The d block's outer cores and the heavier p block's d shells are correlated, and other cores are frozen. On 14 small reactions of ours, the local approximation was 0.014 eV (0.6% of their mean size) from canonical CCSD(T) on average, and at most 0.04 eV (3%), and bound every complex a little too weakly.", "charges_and_bond_orders": "Charges, Wiberg's bond orders (both in intrinsic atomic orbitals) and frontier levels are ωB97M-V's in SMD. Atoms are numbered by their lines in that point's own structure, and angles are in degrees.", "free_energies": "A free energy adds to each method's energy the zero-point and thermal terms of a rigid rotor and harmonic oscillator, with Grimme's free-rotor entropy for soft modes, at 1 mol/L. Each state is the lowest arrangement that was found for it, with no symmetry number or entropy of conformers, so values are for one bond. Changes of conformer and of hydrogen bonds, the moves of protons away from an intermediate's centre or within the reactants' and products' complexes, and a metal's uptake of water are all taken to be fast.", "barriers_and_rates": "The barrier is the largest rise in free energy along the path, from the separate reactants, their complex, or any intermediate that is reached before that rise's top. B3LYP-D4, with estimated thermal terms, judges which minima off the path are so reached. But where such a minimum seemed deep enough to raise the barrier, and its way in lay within about 30 kJ/mol of that top, ωB97M-V at 25 °C settles it for all methods. Every method's barrier is along the path that is lowest by ωB97M-V, which needn't be its own lowest. Rates are Eyring's, with no tunnelling or recrossing. The continuum is that of pure water at 25 °C at every temperature, which is a rough stand-in for a hot or concentrated bath, and its own entropy is counted in the energy. Bringing molecules together costs a gas's entropy here, so a barrier from the separate reactants probably grows too fast with temperature, by roughly 15 kJ/mol in 100 K, and these rates give no reliable activation energy."}, "known_errors": "These calculations missed their check against measurements, in every method. On 31 measured rates of molecules in water, ωB97M-V's barriers are 13 kJ/mol (17%) off on average, which is over a hundredfold in rate. It orders 49 of 53 clearly different pairs of molecules' rates rightly, but its differences are about as far off as the measured ones are large. Against 19 etch rates of Si, Ge and their compounds, each taken as one site's barrier, it's 27 kJ/mol (30%) off, and orders only 16 of 21 clear pairs rightly, so it doesn't predict selectivities. Its 22 activation energies are 30 kJ/mol (51%) too low on average. No molecule tested an oxidation, fluoride's attack on Si, or any bond of Si or Ge but Si–O, and nothing tested HfO₂, ZrO₂, a low-k film or any III–V compound but AlN. For Si–O bonds, ωB97M-V's barriers are 13 kJ/mol (19%) too high on average for four methylsiloxanes with H₃O⁺ and OH⁻, but 30 (30%) too low against six etch rates of silica. In our own tests, three new searches in place of the one, with an earlier and less thorough way of following them up, moved 102 barriers by 4 kJ/mol (6%) on average, 13 of them by over 10, and by at most 26. Converging and vibrating the structures again in a triple-zeta basis on every atom moved 21 smaller cases' barriers by 1.2 kJ/mol (1.4%) on average, and by at most 4. The forces leave out the grid's response. Adding it, on a finer grid, moved 34 structures' free energies by 0.3 kJ/mol on average (0.4% of a typical barrier), and by at most 3.", "separate_reactants": {"about": "The zero of every level is the cluster alone at 1 mol/L, and the etchant together with its waters at 13.8 mol/L, which is pure water's 55.3 shared among such clusters, each in the continuum.", "cluster": {"centre": "Si6", "centre's_charge": 1.98, "centre's_neighbours": [{"atoms": "Si6–O13", "group": "O(Si), which leaves", "length_ang": 1.62, "bond_order": 0.72, "charge": -1.02, "hydrogen_bonds_accepted": 0}, {"atoms": "Si6–O5", "group": "O(Si)", "length_ang": 1.625, "bond_order": 0.71, "charge": -1.02, "hydrogen_bonds_accepted": 0, "angle_from_the_leaving_atom": 110}, {"atoms": "Si6–O7", "group": "OH", "length_ang": 1.621, "bond_order": 0.78, "charge": -0.9, "hydrogen_bonds_accepted": 0, "angle_from_the_leaving_atom": 106}, {"atoms": "Si6–O8", "group": "O(Si)", "length_ang": 1.624, "bond_order": 0.71, "charge": -1.02, "hydrogen_bonds_accepted": 0, "angle_from_the_leaving_atom": 110}], "highest_filled_eV": -11.511, "lowest_empty_eV": 0.395}, "etchant_with_its_waters": {"molecules": "4 H₂O", "highest_filled_eV": -11.552}}, "mechanism": "associative: the centre takes a new group, and the bond breaks afterwards", "lowest_path_found": [{"point": "the reactants' complex", "molecules": "Si₄H₁₀O₁₃ + 4 H₂O", "free_energy_at_25_C_kJ_per_mol": {"ωB97M-V": 1.9, "PBE0-D3(BJ)": -8.1, "r²SCAN-D4": -9.4, "LC-ωPBE-D3(BJ)": 0.5, "ωB97M-V in C-PCM": 4.6}, "energy_without_thermal_terms_by_ωB97M-V_kJ_per_mol": -62.9, "centre": "Si6", "centre's_charge": 1.98, "centre's_neighbours": [{"atoms": "Si6–O13", "group": "O(Si), which leaves", "length_ang": 1.622, "bond_order": 0.72, "charge": -1.02, "hydrogen_bonds_accepted": 0}, {"atoms": "Si6–O5", "group": "O(Si)", "length_ang": 1.616, "bond_order": 0.72, "charge": -1.01, "hydrogen_bonds_accepted": 0, "angle_from_the_leaving_atom": 111}, {"atoms": "Si6–O7", "group": "OH", "length_ang": 1.628, "bond_order": 0.77, "charge": -0.91, "hydrogen_bonds_accepted": 0, "angle_from_the_leaving_atom": 111}, {"atoms": "Si6–O8", "group": "O(Si)", "length_ang": 1.623, "bond_order": 0.72, "charge": -1.02, "hydrogen_bonds_accepted": 0, "angle_from_the_leaving_atom": 109}]}, {"point": "saddle 1", "what": "Between the two ends of its descents, Si6–O21 forms and H38 moves from O21 to O19.", "unstable_mode_per_cm": "539i", "that_mode_mostly_changes": ["O21–H38", "O19–H38"], "free_energy_at_25_C_kJ_per_mol": {"ωB97M-V": 68.5, "PBE0-D3(BJ)": 67.2, "r²SCAN-D4": 58.2, "LC-ωPBE-D3(BJ)": 66.4, "ωB97M-V in C-PCM": 74.2}, "energy_without_thermal_terms_by_ωB97M-V_kJ_per_mol": 9.0, "note": "By ωB97M-V, with the thermal terms, it lies under a neighbouring minimum, and so is no barrier from that side.", "centre": "Si6", "centre's_charge": 1.88, "centre's_neighbours": [{"atoms": "Si6–O13", "group": "O(Si), which leaves", "length_ang": 1.669, "bond_order": 0.63, "charge": -1.02, "hydrogen_bonds_accepted": 0}, {"atoms": "Si6–O5", "group": "O(Si)", "length_ang": 1.671, "bond_order": 0.65, "charge": -1.02, "hydrogen_bonds_accepted": 0, "angle_from_the_leaving_atom": 116}, {"atoms": "Si6–O7", "group": "OH", "length_ang": 1.663, "bond_order": 0.74, "charge": -0.9, "hydrogen_bonds_accepted": 0, "angle_from_the_leaving_atom": 123}, {"atoms": "Si6–O8", "group": "O(Si)", "length_ang": 1.749, "bond_order": 0.55, "charge": -1.03, "hydrogen_bonds_accepted": 0, "angle_from_the_leaving_atom": 91}, {"atoms": "Si6–O21", "group": "OH", "length_ang": 1.886, "bond_order": 0.44, "charge": -0.79, "hydrogen_bonds_accepted": 2, "angle_from_the_leaving_atom": 86}], "other_changing_bonds": [{"atoms": "O19–H38", "length_ang": 1.166, "bond_order": 0.47}, {"atoms": "O21–H38", "length_ang": 1.262, "bond_order": 0.38}]}, {"point": "intermediate 1", "what": "an adduct", "molecules": "Si₄H₁₁O₁₄⁻ + H₃O⁺ + 2 H₂O", "free_energy_at_25_C_kJ_per_mol": {"ωB97M-V": 72.5, "PBE0-D3(BJ)": 71.4, "r²SCAN-D4": 63.4, "LC-ωPBE-D3(BJ)": 70.7, "ωB97M-V in C-PCM": 78.0}, "energy_without_thermal_terms_by_ωB97M-V_kJ_per_mol": 3.0, "centre": "Si6", "centre's_charge": 1.87, "centre's_neighbours": [{"atoms": "Si6–O13", "group": "O(Si), which leaves", "length_ang": 1.677, "bond_order": 0.62, "charge": -1.02, "hydrogen_bonds_accepted": 0}, {"atoms": "Si6–O5", "group": "O(Si)", "length_ang": 1.676, "bond_order": 0.64, "charge": -1.02, "hydrogen_bonds_accepted": 0, "angle_from_the_leaving_atom": 115}, {"atoms": "Si6–O7", "group": "OH", "length_ang": 1.671, "bond_order": 0.73, "charge": -0.91, "hydrogen_bonds_accepted": 0, "angle_from_the_leaving_atom": 126}, {"atoms": "Si6–O8", "group": "O(Si)", "length_ang": 1.784, "bond_order": 0.52, "charge": -1.04, "hydrogen_bonds_accepted": 0, "angle_from_the_leaving_atom": 89}, {"atoms": "Si6–O21", "group": "OH", "length_ang": 1.81, "bond_order": 0.5, "charge": -0.83, "hydrogen_bonds_accepted": 2, "angle_from_the_leaving_atom": 88}]}, {"point": "saddle 2", "what": "Between the two ends of its descents, Si6–O13 breaks and H37 moves from O20 to O13.", "unstable_mode_per_cm": "650i", "that_mode_mostly_changes": ["O13–H37", "O20–H37"], "free_energy_at_25_C_kJ_per_mol": {"ωB97M-V": 79.8, "PBE0-D3(BJ)": 80.4, "r²SCAN-D4": 69.0, "LC-ωPBE-D3(BJ)": 81.4, "ωB97M-V in C-PCM": 84.3}, "energy_without_thermal_terms_by_ωB97M-V_kJ_per_mol": 13.9, "centre": "Si6", "centre's_charge": 1.88, "centre's_neighbours": [{"atoms": "Si6–O13", "group": "OH(Si), which leaves", "length_ang": 1.927, "bond_order": 0.38, "charge": -0.92, "hydrogen_bonds_accepted": 0}, {"atoms": "Si6–O5", "group": "O(Si)", "length_ang": 1.737, "bond_order": 0.57, "charge": -1.04, "hydrogen_bonds_accepted": 0, "angle_from_the_leaving_atom": 177}, {"atoms": "Si6–O7", "group": "OH", "length_ang": 1.67, "bond_order": 0.69, "charge": -0.88, "hydrogen_bonds_accepted": 1, "angle_from_the_leaving_atom": 87}, {"atoms": "Si6–O8", "group": "O(Si)", "length_ang": 1.654, "bond_order": 0.65, "charge": -1.02, "hydrogen_bonds_accepted": 0, "angle_from_the_leaving_atom": 88}, {"atoms": "Si6–O21", "group": "OH", "length_ang": 1.667, "bond_order": 0.72, "charge": -0.91, "hydrogen_bonds_accepted": 0, "angle_from_the_leaving_atom": 83}], "other_changing_bonds": [{"atoms": "O13–H37", "length_ang": 1.21, "bond_order": 0.41}, {"atoms": "O20–H37", "length_ang": 1.218, "bond_order": 0.41}]}, {"point": "the products' complex", "molecules": "Si₃H₈O₁₀ + SiH₄O₄ + 3 H₂O", "free_energy_at_25_C_kJ_per_mol": {"ωB97M-V": 21.7, "PBE0-D3(BJ)": 16.8, "r²SCAN-D4": 11.8, "LC-ωPBE-D3(BJ)": 24.3, "ωB97M-V in C-PCM": 24.3}, "energy_without_thermal_terms_by_ωB97M-V_kJ_per_mol": -49.0, "centre": "Si6", "centre's_charge": 1.96, "centre's_neighbours": [{"atoms": "Si6–O13", "group": "OH(Si), which leaves", "length_ang": 4.861, "bond_order": 0, "charge": -0.93, "hydrogen_bonds_accepted": 0}, {"atoms": "Si6–O5", "group": "O(Si)", "length_ang": 1.632, "bond_order": 0.7, "charge": -1.02, "hydrogen_bonds_accepted": 0}, {"atoms": "Si6–O7", "group": "OH", "length_ang": 1.633, "bond_order": 0.74, "charge": -0.9, "hydrogen_bonds_accepted": 1}, {"atoms": "Si6–O8", "group": "O(Si)", "length_ang": 1.631, "bond_order": 0.7, "charge": -1.02, "hydrogen_bonds_accepted": 0}, {"atoms": "Si6–O19", "group": "OH", "length_ang": 1.616, "bond_order": 0.81, "charge": -0.93, "hydrogen_bonds_accepted": 0}]}], "barrier": {"at_25_C_kJ_per_mol": {"ωB97M-V": 79.8, "PBE0-D3(BJ)": 88.4, "r²SCAN-D4": 78.3, "LC-ωPBE-D3(BJ)": 81.4, "ωB97M-V in C-PCM": 84.3}, "range_over_the_methods_kJ_per_mol": 10.1, "that_range_as_percent_of_ωB97M-V's_barrier": 13, "by_ωB97M-V_it_runs": "from the separate reactants to saddle 2", "its_parts_by_ωB97M-V_kJ_per_mol": {"energy_in_a_vacuum": 15.8, "the_continuum": -1.9, "zero_point_energy": 8.9, "thermal_enthalpy": -6.9, "minus_T_times_entropy": 63.9}, "the_same_rise_by_the_structures'_B3LYP-D4_kJ_per_mol": 78.1}, "rates": [{"celsius": 25, "barrier_by_ωB97M-V_kJ_per_mol": 79.8, "log10_of_the_rate_per_second_in_pure_water": {"ωB97M-V": -1.2, "PBE0-D3(BJ)": -2.7, "r²SCAN-D4": -0.9, "LC-ωPBE-D3(BJ)": -1.5, "ωB97M-V in C-PCM": -2.0}}, {"celsius": 80, "barrier_by_ωB97M-V_kJ_per_mol": 91.6, "log10_of_the_rate_per_second_in_pure_water": {"ωB97M-V": -0.7, "PBE0-D3(BJ)": -0.8, "r²SCAN-D4": 0.9, "LC-ωPBE-D3(BJ)": -0.9, "ωB97M-V in C-PCM": -1.3}}, {"celsius": 160, "barrier_by_ωB97M-V_kJ_per_mol": 108.9, "log10_of_the_rate_per_second_in_pure_water": {"ωB97M-V": -0.2, "PBE0-D3(BJ)": -0.2, "r²SCAN-D4": 1.1, "LC-ωPBE-D3(BJ)": -0.4, "ωB97M-V in C-PCM": -0.7}}], "net_reaction": {"about": "That bond's reaction with the neutral reagent, between separate molecules in the continuum with no explicit water, each at 1 mol/L but for water, which is pure. Against eight measured equilibria, ωB97M-V's net reactions are 28 kJ/mol (109%) too favourable for the four in which HF replaces a borate's OH, and 6 (47%) off on average for the rest.", "smiles": "O + O[Si](O)(O)O[Si](O)(O[Si](O)(O)O)O[Si](O)(O)O >> O[Si](O)(O)O + O[Si](O)(O)O[Si](O)(O)O[Si](O)(O)O", "free_energy_at_25_C_kJ_per_mol": {"ωB97M-V": 15.8, "PBE0-D3(BJ)": 20.3, "r²SCAN-D4": 18.1, "LC-ωPBE-D3(BJ)": 19.0, "CCSD(T)": 18.1, "ωB97M-V in C-PCM": 18.9}, "energy_without_thermal_terms_by_ωB97M-V_kJ_per_mol": 41.0}, "other_saddles_or_held_points": {"about": "These are the structures' own B3LYP-D4 energies, with no thermal terms, above the reactants' complex. None is on the paths above.", "list": [{"between": ["the reactants' complex", "an adduct"], "is_a_saddle": true, "energy_kJ_per_mol": 65.4, "changing_bonds_ang": ["Si–O 2.27"]}, {"between": ["intermediate 1", "an adduct"], "is_a_saddle": true, "energy_kJ_per_mol": 90.2, "changing_bonds_ang": ["O–H 1.17", "O–H 1.26"]}, {"between": ["the products' complex", "an adduct"], "is_a_saddle": true, "energy_kJ_per_mol": 100.9, "changing_bonds_ang": ["Si–O 2.23"]}, {"between": ["intermediate 1", "an adduct"], "is_a_saddle": true, "energy_kJ_per_mol": 113.3, "changing_bonds_ang": ["O–H 1.60", "O–H 1.20", "O–H 1.22"]}]}, "starts_in_the_search": 10380, "series": ["Si(OH)–OSi(OH)₃, with OH or OSi(OH)₃ on the centre, in which what changes is the number of OSi(OH)₃ groups on the centre", "Si(OSi(OH)₃)₂(OH)–OSi(OH)₃ with each etchant"], "structures_ang": {"the separate cluster": ["O -2.618 0.255 -0.659", "Si -1.614 1.100 -1.651", "O -2.492 2.291 -2.328", "O -0.960 0.195 -2.828", "O -0.476 1.691 -0.649", "Si 0.790 1.401 0.327", "O 1.569 2.771 0.706", "O 1.781 0.346 -0.412", "Si 2.101 -1.190 -0.841", "O 3.571 -1.328 -1.524", "O 2.015 -2.190 0.434", "O 0.990 -1.519 -2.007", "O 0.267 0.775 1.727", "Si -0.716 -0.277 2.486", "O -0.092 -1.750 2.104", "O -2.259 -0.089 2.021", "O -0.628 -0.115 4.102", "H -3.347 -0.261 -1.034", "H -2.120 2.798 -3.066", "H -0.255 -0.455 -2.589", "H 2.009 3.285 0.012", "H 4.362 -1.338 -0.964", "H 1.265 -2.086 1.068", "H 0.954 -2.401 -2.408", "H -0.553 -2.557 2.381", "H -2.454 0.027 1.059", "H -1.088 0.621 4.533"], "the reactants' complex": ["O -2.071 1.831 2.716", "Si -1.536 1.015 1.410", "O -1.920 1.837 0.054", "O -2.162 -0.493 1.400", "O 0.076 0.964 1.612", "Si 1.556 0.448 1.220", "O 2.529 0.980 2.411", "O 1.587 -1.173 1.139", "Si 1.273 -2.546 0.310", "O 2.655 -3.205 -0.256", "O 0.439 -2.197 -1.056", "O 0.492 -3.580 1.284", "O 2.012 1.062 -0.210", "Si 1.887 1.188 -1.833", "O 3.310 0.804 -2.541", "O 0.785 0.117 -2.393", "O 1.461 2.693 -2.252", "O -0.306 3.958 -0.715", "O -1.890 0.574 -2.289", "O -1.181 -2.492 3.046", "O -2.184 -1.756 -0.955", "H -3.019 2.014 2.795", "H -1.958 1.378 -0.833", "H -2.228 -0.998 0.543", "H 3.474 0.766 2.382", "H 3.369 -3.409 0.365", "H -0.555 -2.139 -1.011", "H -0.123 -3.201 1.976", "H 4.094 1.337 -2.344", "H 0.732 -0.779 -1.970", "H 0.807 3.185 -1.678", "H 0.115 4.332 0.075", "H -0.908 3.255 -0.377", "H -0.924 0.492 -2.483", "H -2.304 0.968 -3.073", "H -1.561 -1.739 2.536", "H -0.701 -2.081 3.782", "H -2.859 -2.407 -1.197", "H -2.262 -1.002 -1.591"], "saddle 1": ["O 1.792 1.455 -0.725", "Si 2.304 -0.092 -0.917", "O 3.672 -0.395 -0.068", "O 2.651 -0.298 -2.506", "O 1.120 -1.151 -0.597", "Si 0.022 -1.251 0.659", "O -0.110 -2.637 1.570", "O 1.149 -0.565 1.806", "Si 1.109 0.679 2.823", "O 1.282 2.021 1.859", "O -0.195 0.801 3.795", "O 2.334 0.598 3.914", "O -1.014 0.045 0.837", "Si -2.540 0.511 0.992", "O -2.718 0.897 2.579", "O -2.741 1.845 0.056", "O -3.577 -0.681 0.573", "O 0.689 -1.369 -4.141", "O -1.341 -0.628 -2.615", "O -0.732 1.848 -1.954", "O -1.238 -1.931 -0.568", "H 1.639 1.773 0.201", "H 3.567 -0.586 0.877", "H 3.305 0.272 -2.937", "H -0.752 -3.293 1.265", "H 1.391 2.894 2.266", "H -1.091 0.876 3.403", "H 3.232 0.459 3.579", "H -3.390 1.529 2.875", "H -3.611 2.055 -0.316", "H -3.142 -1.392 0.060", "H 0.807 -2.330 -4.186", "H 1.453 -1.038 -3.614", "H -1.111 0.329 -2.385", "H -0.601 -0.948 -3.216", "H 0.141 1.793 -1.508", "H -1.382 2.003 -1.239", "H -1.293 -1.257 -1.634", "H -1.079 -2.841 -0.863"], "intermediate 1": ["O 2.564 -0.159 -2.603", "Si 2.220 0.007 -1.008", "O 1.658 1.534 -0.789", "O 3.600 -0.261 -0.164", "O 1.075 -1.092 -0.700", "Si 0.023 -1.303 0.589", "O 0.013 -2.760 1.407", "O 1.202 -0.612 1.736", "Si 1.138 0.616 2.770", "O 1.218 1.988 1.834", "O -0.132 0.665 3.797", "O 2.405 0.574 3.817", "O -0.999 -0.007 0.891", "Si -2.535 0.417 1.063", "O -2.718 0.752 2.662", "O -2.775 1.772 0.165", "O -3.529 -0.797 0.600", "O 0.594 -1.257 -4.193", "O -1.402 -0.655 -2.657", "O -0.909 1.774 -1.954", "O -1.245 -1.970 -0.516", "H 3.192 0.441 -3.032", "H 1.515 1.822 0.149", "H 3.480 -0.509 0.767", "H 0.633 -2.769 2.150", "H 1.310 2.852 2.262", "H -1.042 0.735 3.439", "H 3.293 0.477 3.443", "H -3.390 1.374 2.977", "H -3.670 2.016 -0.117", "H -3.024 -1.474 0.096", "H 0.746 -2.212 -4.274", "H 1.366 -0.910 -3.688", "H -1.212 0.321 -2.393", "H -0.638 -0.938 -3.271", "H -0.016 1.775 -1.540", "H -1.538 1.919 -1.216", "H -1.338 -1.234 -1.778", "H -1.134 -2.910 -0.718"], "saddle 2": ["O -3.921 -2.527 -2.055", "Si -2.946 -1.466 -1.270", "O -3.774 -0.059 -1.179", "O -2.680 -2.110 0.234", "O -1.508 -1.352 -1.988", "Si 0.036 -0.788 -1.427", "O 0.531 -0.237 -2.923", "O -0.639 0.316 -0.396", "Si -0.928 1.567 0.559", "O -0.140 2.931 0.147", "O -2.539 1.848 0.382", "O -0.538 1.183 2.108", "O 1.761 -0.248 -0.759", "Si 2.739 1.033 -1.063", "O 2.525 2.232 0.041", "O 2.367 1.670 -2.514", "O 4.263 0.445 -0.969", "O -0.698 -1.549 2.166", "O 2.198 1.290 2.572", "O 1.901 -1.159 1.485", "O 0.515 -2.284 -0.868", "H -4.299 -2.271 -2.909", "H -3.388 0.674 -0.647", "H -3.456 -2.281 0.788", "H -0.157 -0.297 -3.603", "H 0.841 2.866 0.096", "H -2.994 2.503 0.932", "H -0.649 0.222 2.314", "H 2.599 1.989 0.998", "H 1.683 1.128 -2.974", "H 5.005 1.064 -0.890", "H 0.972 -1.413 1.739", "H -1.362 -1.794 1.480", "H 1.222 1.415 2.612", "H 2.558 1.593 3.419", "H 2.118 -0.371 2.051", "H 1.857 -0.728 0.347", "H -0.913 -2.075 2.950", "H -0.165 -2.961 -0.987"], "the products' complex": ["O 1.002 0.967 -2.371", "Si 0.614 1.947 -1.119", "O 1.922 2.351 -0.234", "O -0.096 3.304 -1.684", "O -0.510 1.211 -0.203", "Si -1.071 0.863 1.289", "O -2.161 -0.349 1.191", "O 0.178 0.355 2.207", "Si 1.645 -0.314 2.348", "O 2.587 -0.037 1.044", "O 1.365 -1.923 2.542", "O 2.328 0.390 3.648", "O -0.988 -0.686 -3.317", "Si -1.634 -1.703 -2.225", "O -2.881 -1.093 -1.363", "O -0.440 -2.205 -1.214", "O -2.232 -2.903 -3.170", "O -1.491 4.435 0.532", "O -1.789 2.163 1.928", "O 2.084 -1.246 -1.274", "O -0.979 -2.754 1.367", "H 1.556 0.178 -2.127", "H 2.354 1.619 0.260", "H 0.369 3.880 -2.310", "H -1.825 -1.267 1.374", "H 2.466 -0.593 0.223", "H 2.111 -2.539 2.606", "H 3.255 0.211 3.864", "H -2.702 -0.735 -0.464", "H -0.660 -2.487 -0.289", "H -2.847 -3.535 -2.770", "H -1.030 4.194 -0.300", "H -0.902 5.071 0.967", "H -0.315 -0.030 -3.023", "H -1.680 3.036 1.456", "H 1.205 -1.708 -1.261", "H 2.717 -1.858 -1.679", "H -0.140 -2.636 1.870", "H -1.386 -3.575 1.680"]}, "run_times": ["search by a learned potential (OrbMol-v2) plus a model of solvation (39 atoms): 1,294 s on 32 vCPUs (AMD EPYC).", "convergence of saddles, with the descents to their ends, by B3LYP-D4 in C-PCM water, in PySCF, 6 runs (39 atoms): 1,395 to 2,421 s each on 16 vCPUs (AMD EPYC, Intel Xeon).", "relaxation of the lowest candidates by B3LYP-D4 in C-PCM water, in PySCF, 4 runs (27 to 39 atoms): 616 to 1,350 s each on 16 vCPUs (AMD EPYC, Intel Xeon).", "vibrations by B3LYP-D4 in C-PCM water, in PySCF, 11 runs (27 to 39 atoms): 1,224 to 3,084 s each on 32 vCPUs (AMD EPYC, Intel Xeon).", "def2-TZVPD single points in PySCF, in four functionals in SMD water, and in ωB97M-V also in C-PCM and a vacuum, 7 runs (39 atoms): 1,008 to 1,526 s each on 16 vCPUs (AMD EPYC, Intel Xeon).", "search by a learned potential (OrbMol-v2) plus a model of solvation, 3 runs (12 to 27 atoms): 287 to 611 s each on 16 vCPUs (AMD EPYC).", "relaxation of the lowest candidates by B3LYP-D4 in C-PCM water, in PySCF, 3 runs (3 to 12 atoms): 17 to 133 s each on 4 vCPUs (AMD EPYC).", "vibrations by B3LYP-D4 in C-PCM water, in PySCF, 3 runs (3 to 12 atoms): 7 to 235 s each on 4 vCPUs (AMD EPYC, Intel Xeon).", "search by a learned potential (OrbMol-v2) plus a model of solvation, 2 runs (3 to 9 atoms): 10 to 208 s each on 4 vCPUs (AMD EPYC).", "relaxation of the lowest candidates by B3LYP-D4 in C-PCM water, in PySCF (21 atoms): 318 s on 8 vCPUs (Intel Xeon).", "vibrations by B3LYP-D4 in C-PCM water, in PySCF (21 atoms): 571 s on 16 vCPUs (AMD EPYC).", "def2-TZVPD single points in PySCF, in four functionals in SMD water, and in ωB97M-V also in C-PCM and a vacuum (27 atoms): 858 s on 8 vCPUs (AMD EPYC).", "def2-TZVPD single points in PySCF, in four functionals in SMD water, and in ωB97M-V also in C-PCM and a vacuum, 4 runs (3 to 21 atoms): 18 to 960 s each on 4 vCPUs (AMD EPYC, Intel Xeon)."]}